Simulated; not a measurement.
{"formula": "LaAg", "space_group": "Cmcm", "property": "magnetic moments under pressure", "method": {"name": "r²SCAN, from cells of slightly less and more volume with the shape and atoms relaxed, at 0 K", "program": "dft", "known_error": "In our tests of r²SCAN on three strongly magnetic metals, the net moment's fall with pressure was within 12% of the measured one in two of them, but three times too small in YFe₂, and in 29 crystals whose d ln m/d ln V was 1 or more, another meta-GGA found no magnetic order in half, and typically differed by a factor of two in the rest."}, "caution": "The crystal's structure or ground state is in some doubt; see the notes after the results.", "structure": {"cell": {"a": 4.071, "b": 11.531, "c": 4.897}, "sites": [["La", "4c", 0, 0.1423, 0.25], ["Ag", "4c", 0, 0.4265, 0.25]], "relaxed_in": "r²SCAN", "starting_structure": "a guess, made by putting other elements into another crystal's structure, and relaxing or resizing it with learned potentials"}, "values": {"log_moment_slope_with_log_volume": 0.25, "hydrostatic_bulk_modulus_GPa": 48.3}, "measured": ["Measured on LaAg (Pm-3m): bulk modulus 48.9 GPa (270 K, from measured elastic constants)."], "ground_state": {"method": "r²SCAN", "program": "dft", "energy_above_hull_meV_per_atom": 10, "magnetic_order": "ferromagnetic", "kind_of_order_is_decided_in_this_method": false}, "notes_on_the_results": {"notes": ["With 2% less and more volume (steps of 0.02 in ln V), and the shape and atoms relaxed, in the same magnetic order, the pressure changes by +1.00 and −0.94 GPa, which is a bulk modulus of 48.3 GPa. Each 1% of volume changes a by 0.65%, b by 0.00% and c by 0.35%.", "The integral of the spin density's size, which is 0.17 μB per atom, changes by −0.41% when squeezed and by +0.58% when stretched, so d ln m/d ln V is 0.25. The net moment changes by +0.001 and +0.007 μB per formula unit.", "The remaining notes are on the crystal's structure and ground state.", "The crystal lies 10 meV per atom above another structure of this formula, one built by analogy with a form of LaAu, in space group Pnma.", "The magnetic order is undecided, since a rougher run with opposed spins, which are slight within the atomic spheres, ended near or below parallel spins and wasn't followed up. DFT often gives a metal weak moments that the real one lacks, so this one's may not be real."]}, "run_times": {"this_property": ["r²SCAN relaxation in a fixed cell, 8 runs (4 atoms, 1,920 k-points, spin-polarised): from 22 s (1 step) to 70 s (3 steps) on 16 vCPUs (Intel Xeon), summing to 5.7 min."]}}